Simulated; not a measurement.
{"formula": "K2TlGa3I6", "space_group": "C2/m", "property": "electric field gradients and quadrupole couplings", "method": {"name": "r²SCAN+rVV10", "program": "dft", "known_error": "In our tests on 74 crystals, 83 quadrupole couplings of various elements lay typically 10% from the measured ones, and within 25% four times in five, though small ones can be far off."}, "notes": ["The gradients are for atoms at rest. Vzz is the tensor's principal value of largest size. A coupling is the size of eQVzz/h, for the isotope's tabulated quadrupole moment Q (Stone, IAEA, INDC(NDS)-0833, 2021). A site's number counts its element's sites in the structure's order.", "Spin–orbit coupling is left out, which can move the gradients at and beside Tl and I. In our tests it moved some heavy elements' by next to nothing, and Bi's in Bi₂Se₃ by over half.", "We haven't compared a gradient at Tl with measurement, so the known error doesn't cover it.", "The remaining notes are on the crystal's structure and ground state.", "Without spin–orbit coupling, the gap in r²SCAN+rVV10 of a halide of Tl or Pb is typically about 10% too narrow.", "With spin–orbit coupling a gap in r²SCAN+rVV10 is usually too narrow, so it needn't be nearer the real one than the gap without."], "caution": "Some of these results are doubtful; see the notes after them.", "values": {"sites": {"K": {"Vzz_1e21_V_per_m2": -0.39, "asymmetry": 0.04, "isotope": "39K", "quadrupole_coupling_size_MHz": 0.573, "highest_NQR_line_MHz": 0.287}, "Tl": {"Vzz_1e21_V_per_m2": -1.89, "asymmetry": 0.16}, "Ga1": {"Vzz_1e21_V_per_m2": 0.56, "asymmetry": 0.42, "isotope": "69Ga", "quadrupole_coupling_size_MHz": 2.32, "highest_NQR_line_MHz": 1.2}, "Ga2": {"Vzz_1e21_V_per_m2": 0.31, "asymmetry": 0.78, "isotope": "69Ga", "quadrupole_coupling_size_MHz": 1.3, "highest_NQR_line_MHz": 0.713}, "I1": {"Vzz_1e21_V_per_m2": 0.32, "asymmetry": 0.93, "Vzz_axis": "at 47° to its shortest bond (to Ga)", "isotope": "127I", "quadrupole_coupling_size_MHz": 5.33, "highest_NQR_line_MHz": 1.43}, "I2": {"Vzz_1e21_V_per_m2": 5.68, "asymmetry": 0.09, "Vzz_axis": "along its bonds to Ga and Tl", "isotope": "127I", "quadrupole_coupling_size_MHz": 94.5, "highest_NQR_line_MHz": 28.3}, "I3": {"Vzz_1e21_V_per_m2": -5.41, "asymmetry": 0.01, "Vzz_axis": "along its bonds to Ga and K", "isotope": "127I", "quadrupole_coupling_size_MHz": 90.0, "highest_NQR_line_MHz": 27.0}}}, "structure": {"cell": {"a": 20.898, "b": 4.762, "c": 9.596, "beta": 103.79}, "sites": [["K", "4i", 0.334, 0, 0.6669], ["Tl", "2a", 0, 0, 0], ["Ga", "2c", 0, 0, 0.5], ["Ga", "4i", 0.3325, 0, 0.1661], ["I", "4i", 0.1631, 0, 0.5938], ["I", "4i", 0.1713, 0, 0.075], ["I", "4i", 0.4963, 0, 0.2612]], "relaxed_in": "r²SCAN+rVV10", "starting_structure": "a calculated one from the Alexandria database"}, "ground_state": {"method": "r²SCAN+rVV10", "program": "dft", "energy_above_hull_meV_per_atom": 110, "magnetic_order": "none"}, "notes_on_the_results": {"notes": ["By Löwdin's projections, I1's p orbital along the axis of Vzz holds 1.82 electrons, and the two across it 1.81 each on average; I2's p orbital along the axis of Vzz holds 1.73 electrons, and the two across it 1.81 each on average; I3's p orbital along the axis of Vzz holds 1.81 electrons, and the two across it 1.73 each on average. These counts move charge from anions to cations, so they compare only between sites with like neighbours, and to about 0.03 electron. In our tests an imbalance of under 0.2 electron followed the gradient poorly.", "Where the asymmetry is near 1, Vzz's sign and axis say little."]}, "run_times": {"this_property": ["r²SCAN+rVV10 single point with electric field gradients (12 atoms, 96 k-points): 20 s on 16 vCPUs (Intel Xeon).", "r²SCAN+rVV10 single point (12 atoms, 96 k-points): 14 s on 16 vCPUs (AMD EPYC).", "Together these used 9.1 vCPU-minutes."]}}